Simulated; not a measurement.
{"material": "amorphous P₀.₆Hf₀.₄O₁.₆₇N₀.₄₂ on GaN", "family": "amorphous insulators on GaN and silicon carbide", "design": {"channel": "GaN", "host": "P", "guest": "Hf", "share": 0.4, "nitrogen": 0.2}, "what": "one periodic stack of amorphous P₀.₆Hf₀.₄O₁.₆₇N₀.₄₂ and GaN(0001), with two interfaces", "formula": "Ga120Hf15H18N138O67P22", "method": "Quenched from the melt with the learned potential PET-MAD, and partly relaxed in r²SCAN with the channel's inner planes held. The barriers use this stack's line-up, HSE06 edges for the channel, and dielectric-dependent PBE0 edges for the vibrating glass. The channel is two mirrored halves, whose backs are capped with hydrogen and face each other across a gap.", "check_against_measurements": {"summary": "Barriers for holes were compared with 18 photoemission values from three groups, mostly of simple oxides on GaN. A change of insulator within one group's values was 0.63 eV off, against 1.03 eV for predicting no change, but among the metal oxides alone it was hardly better than predicting no change. Barriers for electrons failed the same check (1.6 eV off, no better than no change), and oxynitrides, the interface's own dipole and the other properties are unchecked.", "properties": {"barrier for holes": {"bar": "missed, with an error in a change of 0.63 eV, where 0.5 was allowed and predicting no change gives 1.03", "least_change_taken_as_resolved": "0.65 eV"}}, "failed": {"barrier for electrons": "an error in a change of 1.63 eV, against a bar of 0.50 and 1.60 for predicting no change"}}, "known_limit": "Against 12 measured cases on GaN and SiC, ten of this method's conduction edges were within about 0.8 eV, as often high as low. MgO's was about 3 eV too low, and that of an oxide of Al and Ti 1.5 eV too high. So a change in the barrier for electrons between insulators was no better than predicting none.", "caveats": ["By our own rule, a cell is partly crystallised if its cations' strongest Bragg peak is over half a perfect crystal's. Glassy ones have 0.15 to 0.4 of it, and some lie between.", "The hybrid's gaps of these glasses can miss those of real films by about 2 eV either way. Silica's is 9.9 eV against a measured 8.9 (Afanas'ev and Stesmans, 2000), and MgO's barriers on GaN are 2.3 eV for holes and 0.1 for electrons, against a measured 1.2 and 2.8 (Supardan and colleagues, 2019)."], "quench_ps": 13.8, "partly_crystallised": false, "strongest_bragg_peak_of_the_cations": 0.211, "barriers_ev": {"electrons": 3.872, "holes": -0.015}, "r2scan_gap_at_one_k_point_ev": 0.79, "largest_force_left_ev_angstrom": 0.099, "structure_from_learned_potential": {"lattice_angstrom": [[9.567, 5.524, 0.0], [-9.567, 5.524, 0.0], [0.0, 0.0, 49.182]], "sites_fractional": [["Ga", 0.9988, 0.4967, 0.5713], ["Ga", 0.1642, 0.8276, 0.5671], ["Ga", 0.0042, 0.9982, 0.5699], ["Ga", 0.1662, 0.3404, 0.5696], ["Ga", 0.3411, 0.6682, 0.5699], ["Ga", 0.3348, 0.1704, 0.5642], ["Ga", 0.5088, 0.508, 0.5729], ["Ga", 0.6705, 0.8401, 0.5675], ["Ga", 0.5017, 0.0017, 0.5733], ["Ga", 0.6677, 0.3336, 0.5698], ["Ga", 0.835, 0.6664, 0.5696], ["Ga", 0.8395, 0.171, 0.5719], ["N", 0.1698, 0.6621, 0.5581], ["N", 0.3345, 0.0012, 0.5586], ["N", 0.1677, 0.1713, 0.558], ["N", 0.3407, 0.5018, 0.5581], ["N", 0.4998, 0.8384, 0.5564], ["N", 0.5014, 0.3379, 0.5572], ["N", 0.6703, 0.6713, 0.5572], ["N", 0.8416, 0.0048, 0.5574], ["N", 0.6655, 0.1647, 0.5588], ["N", 0.8343, 0.4976, 0.5571], ["N", 0.0002, 0.8325, 0.5557], ["N", 0.002, 0.3377, 0.5557], ["Ga", 0.1666, 0.6641, 0.5177], ["Ga", 0.3347, 0.9991, 0.5172], ["Ga", 0.1651, 0.1674, 0.517], ["Ga", 0.3349, 0.5003, 0.518], ["Ga", 0.4995, 0.8342, 0.5173], ["Ga", 0.502, 0.3361, 0.517], ["Ga", 0.6669, 0.6669, 0.5176], ["Ga", 0.8349, 0.0016, 0.5177], ["Ga", 0.6668, 0.1658, 0.5185], ["Ga", 0.8342, 0.4995, 0.5176], ["Ga", 0.9989, 0.833, 0.5167], ["Ga", 0.9995, 0.3339, 0.5172], ["N", 0.0, 0.5, 0.5047], ["N", 0.1667, 0.8333, 0.5047], ["N", 0.0, 0.0, 0.5047], ["N", 0.1667, 0.3333, 0.5047], ["N", 0.3333, 0.6667, 0.5047], ["N", 0.3333, 0.1667, 0.5047], ["N", 0.5, 0.5, 0.5047], ["N", 0.6667, 0.8333, 0.5047], ["N", 0.5, 0.0, 0.5047], ["N", 0.6667, 0.3333, 0.5047], ["N", 0.8333, 0.6667, 0.5047], ["N", 0.8333, 0.1667, 0.5047], ["Ga", 0.0, 0.5, 0.4649], ["Ga", 0.1667, 0.8333, 0.4649], ["Ga", 0.0, 0.0, 0.4649], ["Ga", 0.1667, 0.3333, 0.4649], ["Ga", 0.3333, 0.6667, 0.4649], ["Ga", 0.3333, 0.1667, 0.4649], ["Ga", 0.5, 0.5, 0.4649], ["Ga", 0.6667, 0.8333, 0.4649], ["Ga", 0.5, 0.0, 0.4649], ["Ga", 0.6667, 0.3333, 0.4649], ["Ga", 0.8333, 0.6667, 0.4649], ["Ga", 0.8333, 0.1667, 0.4649], ["N", 0.1667, 0.6667, 0.4519], ["N", 0.3333, 1.0, 0.4519], ["N", 0.1667, 0.1667, 0.4519], ["N", 0.3333, 0.5, 0.4519], ["N", 0.5, 0.8333, 0.4519], ["N", 0.5, 0.3333, 0.4519], ["N", 0.6667, 0.6667, 0.4519], ["N", 0.8333, 1.0, 0.4519], ["N", 0.6667, 0.1667, 0.4519], ["N", 0.8333, 0.5, 0.4519], ["N", 0.0, 0.8333, 0.4519], ["N", 1.0, 0.3333, 0.4519], ["Ga", 0.1667, 0.6667, 0.4121], ["Ga", 0.3333, 1.0, 0.4121], ["Ga", 0.1667, 0.1667, 0.4121], ["Ga", 0.3333, 0.5, 0.4121], ["Ga", 0.5, 0.8333, 0.4121], ["Ga", 0.5, 0.3333, 0.4121], ["Ga", 0.6667, 0.6667, 0.4121], ["Ga", 0.8333, 1.0, 0.4121], ["Ga", 0.6667, 0.1667, 0.4121], ["Ga", 0.8333, 0.5, 0.4121], ["Ga", 0.0, 0.8333, 0.4121], ["Ga", 1.0, 0.3333, 0.4121], ["N", 0.0, 0.5, 0.3991], ["N", 0.1667, 0.8333, 0.3991], ["N", 0.0, 0.0, 0.3991], ["N", 0.1667, 0.3333, 0.3991], ["N", 0.3333, 0.6667, 0.3991], ["N", 0.3333, 0.1667, 0.3991], ["N", 0.5, 0.5, 0.3991], ["N", 0.6667, 0.8333, 0.3991], ["N", 0.5, 0.0, 0.3991], ["N", 0.6667, 0.3333, 0.3991], ["N", 0.8333, 0.6667, 0.3991], ["N", 0.8333, 0.1667, 0.3991], ["Ga", 0.0, 0.5, 0.3593], ["Ga", 0.1667, 0.8333, 0.3593], ["Ga", 0.0, 0.0, 0.3593], ["Ga", 0.1667, 0.3333, 0.3593], ["Ga", 0.3333, 0.6667, 0.3593], ["Ga", 0.3333, 0.1667, 0.3593], ["Ga", 0.5, 0.5, 0.3593], ["Ga", 0.6667, 0.8333, 0.3593], ["Ga", 0.5, 0.0, 0.3593], ["Ga", 0.6667, 0.3333, 0.3593], ["Ga", 0.8333, 0.6667, 0.3593], ["Ga", 0.8333, 0.1667, 0.3593], ["N", 0.1667, 0.6667, 0.3462], ["N", 0.3333, 1.0, 0.3462], ["N", 0.1667, 0.1667, 0.3462], ["N", 0.3333, 0.5, 0.3462], ["N", 0.5, 0.8333, 0.3462], ["N", 0.5, 0.3333, 0.3462], ["N", 0.6667, 0.6667, 0.3462], ["N", 0.8333, 1.0, 0.3462], ["N", 0.6667, 0.1667, 0.3462], ["N", 0.8333, 0.5, 0.3462], ["N", 0.0, 0.8333, 0.3462], ["N", 1.0, 0.3333, 0.3462], ["H", 0.3333, 1.0, 0.3255], ["H", 0.1667, 0.1667, 0.3255], ["H", 0.3333, 0.5, 0.3255], ["H", 0.5, 0.8333, 0.3255], ["H", 0.6667, 0.6667, 0.3255], ["H", 0.6667, 0.1667, 0.3255], ["H", 0.8333, 0.5, 0.3255], ["H", 0.0, 0.8333, 0.3255], ["H", 1.0, 0.3333, 0.3255], ["Ga", 0.9951, 0.5006, 0.001], ["Ga", 0.1651, 0.8316, 0.0028], ["Ga", 0.9984, 0.0024, 0.0008], ["Ga", 0.1632, 0.337, 0.003], ["Ga", 0.3295, 0.6676, 0.0026], ["Ga", 0.3231, 0.1644, 0.9998], ["Ga", 0.4917, 0.503, 0.9998], ["Ga", 0.6683, 0.8367, 0.0006], ["Ga", 0.4964, 0.0037, 0.997], ["Ga", 0.6635, 0.3362, 0.9997], ["Ga", 0.8304, 0.6675, 0.9999], ["Ga", 0.8296, 0.1709, 0.998], ["N", 0.1624, 0.6658, 0.0151], ["N", 0.3309, 0.0021, 0.0126], ["N", 0.1618, 0.168, 0.0136], ["N", 0.3306, 0.5024, 0.0153], ["N", 0.5, 0.8378, 0.0115], ["N", 0.492, 0.3333, 0.0109], ["N", 0.6623, 0.666, 0.0126], ["N", 0.8332, 0.0062, 0.0128], ["N", 0.6608, 0.1665, 0.0121], ["N", 0.83, 0.5034, 0.0136], ["N", 0.9983, 0.8342, 0.0132], ["N", 0.9946, 0.3341, 0.0134], ["Ga", 0.1658, 0.6658, 0.054], ["Ga", 0.3342, 0.0007, 0.0526], ["Ga", 0.1662, 0.1665, 0.0533], ["Ga", 0.3336, 0.5004, 0.054], ["Ga", 0.5005, 0.8349, 0.0523], ["Ga", 0.4991, 0.3335, 0.0521], ["Ga", 0.6661, 0.6663, 0.0526], ["Ga", 0.8337, 0.0019, 0.0526], ["Ga", 0.666, 0.1663, 0.052], ["Ga", 0.8332, 0.5007, 0.053], ["Ga", 0.9995, 0.833, 0.0531], ["Ga", 0.9985, 0.3331, 0.053], ["N", 0.0, 0.5, 0.0658], ["N", 0.1667, 0.8333, 0.0658], ["N", 0.0, 0.0, 0.0658], ["N", 0.1667, 0.3333, 0.0658], ["N", 0.3333, 0.6667, 0.0658], ["N", 0.3333, 0.1667, 0.0658], ["N", 0.5, 0.5, 0.0658], ["N", 0.6667, 0.8333, 0.0658], ["N", 0.5, 0.0, 0.0658], ["N", 0.6667, 0.3333, 0.0658], ["N", 0.8333, 0.6667, 0.0658], ["N", 0.8333, 0.1667, 0.0658], ["Ga", 0.0, 0.5, 0.1056], ["Ga", 0.1667, 0.8333, 0.1056], ["Ga", 0.0, 0.0, 0.1056], ["Ga", 0.1667, 0.3333, 0.1056], ["Ga", 0.3333, 0.6667, 0.1056], ["Ga", 0.3333, 0.1667, 0.1056], ["Ga", 0.5, 0.5, 0.1056], ["Ga", 0.6667, 0.8333, 0.1056], ["Ga", 0.5, 0.0, 0.1056], ["Ga", 0.6667, 0.3333, 0.1056], ["Ga", 0.8333, 0.6667, 0.1056], ["Ga", 0.8333, 0.1667, 0.1056], ["N", 0.1667, 0.6667, 0.1186], ["N", 0.3333, 1.0, 0.1186], ["N", 0.1667, 0.1667, 0.1186], ["N", 0.3333, 0.5, 0.1186], ["N", 0.5, 0.8333, 0.1186], ["N", 0.5, 0.3333, 0.1186], ["N", 0.6667, 0.6667, 0.1186], ["N", 0.8333, 1.0, 0.1186], ["N", 0.6667, 0.1667, 0.1186], ["N", 0.8333, 0.5, 0.1186], ["N", 0.0, 0.8333, 0.1186], ["N", 1.0, 0.3333, 0.1186], ["Ga", 0.1667, 0.6667, 0.1584], ["Ga", 0.3333, 1.0, 0.1584], ["Ga", 0.1667, 0.1667, 0.1584], ["Ga", 0.3333, 0.5, 0.1584], ["Ga", 0.5, 0.8333, 0.1584], ["Ga", 0.5, 0.3333, 0.1584], ["Ga", 0.6667, 0.6667, 0.1584], ["Ga", 0.8333, 1.0, 0.1584], ["Ga", 0.6667, 0.1667, 0.1584], ["Ga", 0.8333, 0.5, 0.1584], ["Ga", 0.0, 0.8333, 0.1584], ["Ga", 1.0, 0.3333, 0.1584], ["N", 0.0, 0.5, 0.1714], ["N", 0.1667, 0.8333, 0.1714], ["N", 0.0, 0.0, 0.1714], ["N", 0.1667, 0.3333, 0.1714], ["N", 0.3333, 0.6667, 0.1714], ["N", 0.3333, 0.1667, 0.1714], ["N", 0.5, 0.5, 0.1714], ["N", 0.6667, 0.8333, 0.1714], ["N", 0.5, 0.0, 0.1714], ["N", 0.6667, 0.3333, 0.1714], ["N", 0.8333, 0.6667, 0.1714], ["N", 0.8333, 0.1667, 0.1714], ["Ga", 0.0, 0.5, 0.2112], ["Ga", 0.1667, 0.8333, 0.2112], ["Ga", 0.0, 0.0, 0.2112], ["Ga", 0.1667, 0.3333, 0.2112], ["Ga", 0.3333, 0.6667, 0.2112], ["Ga", 0.3333, 0.1667, 0.2112], ["Ga", 0.5, 0.5, 0.2112], ["Ga", 0.6667, 0.8333, 0.2112], ["Ga", 0.5, 0.0, 0.2112], ["Ga", 0.6667, 0.3333, 0.2112], ["Ga", 0.8333, 0.6667, 0.2112], ["Ga", 0.8333, 0.1667, 0.2112], ["N", 0.1667, 0.6667, 0.2242], ["N", 0.3333, 1.0, 0.2242], ["N", 0.1667, 0.1667, 0.2242], ["N", 0.3333, 0.5, 0.2242], ["N", 0.5, 0.8333, 0.2242], ["N", 0.5, 0.3333, 0.2242], ["N", 0.6667, 0.6667, 0.2242], ["N", 0.8333, 1.0, 0.2242], ["N", 0.6667, 0.1667, 0.2242], ["N", 0.8333, 0.5, 0.2242], ["N", 0.0, 0.8333, 0.2242], ["N", 1.0, 0.3333, 0.2242], ["H", 0.3333, 1.0, 0.245], ["H", 0.1667, 0.1667, 0.245], ["H", 0.3333, 0.5, 0.245], ["H", 0.5, 0.8333, 0.245], ["H", 0.6667, 0.6667, 0.245], ["H", 0.6667, 0.1667, 0.245], ["H", 0.8333, 0.5, 0.245], ["H", 0.0, 0.8333, 0.245], ["H", 1.0, 0.3333, 0.245], ["P", 0.6103, 0.8467, 0.8261], ["N", 0.718, 0.4866, 0.6489], ["N", 0.9432, 0.5348, 0.7288], ["P", 0.3844, 0.9701, 0.6402], ["P", 0.3887, 0.7072, 0.7898], ["P", 0.141, 0.22, 0.7185], ["O", 0.1899, 0.3599, 0.9657], ["O", 0.4057, 0.6889, 0.6072], ["O", 0.2779, 0.6088, 0.8117], ["N", 0.4773, 0.9575, 0.6129], ["O", 0.177, 0.3321, 0.8193], ["N", 0.2833, 0.4874, 0.9212], ["O", 0.1755, 0.6845, 0.9232], ["O", 0.1735, 0.6479, 0.8604], ["O", 0.1643, 0.954, 0.9254], ["O", 0.8322, 0.2061, 0.9614], ["O", 0.7656, 0.6096, 0.8133], ["P", 0.897, 0.6154, 0.8257], ["O", 0.128, 0.7946, 0.604], ["N", 0.5476, 0.7778, 0.7979], ["Hf", 0.2157, 0.4022, 0.7792], ["P", 0.2635, 0.3518, 0.8448], ["O", 0.0576, 0.9867, 0.6058], ["P", 0.376, 0.9531, 0.7661], ["O", 0.2656, 0.127, 0.9622], ["O", 0.2398, 0.9985, 0.6845], ["Hf", 0.2732, 0.3203, 0.9021], ["Hf", 0.4445, 0.9657, 0.8669], ["O", 0.2096, 0.6053, 0.7224], ["N", 0.8302, 0.5222, 0.8523], ["P", 0.1508, 0.3335, 0.6658], ["O", 0.0146, 0.7741, 0.8307], ["O", 0.4351, 0.1097, 0.8978], ["Hf", 0.7811, 0.8357, 0.8812], ["O", 0.6279, 0.3318, 0.6065], ["Hf", 0.9369, 0.6078, 0.6353], ["O", 0.7481, 0.0022, 0.8784], ["O", 0.8309, 0.8445, 0.9211], ["O", 0.1928, 0.2242, 0.6592], ["O", 0.6918, 0.3697, 0.9638], ["O", 0.3382, 0.0564, 0.7854], ["P", 0.5221, 0.8394, 0.6185], ["P", 0.54, 0.2726, 0.8972], ["O", 0.5551, 0.3472, 0.6907], ["O", 0.1901, 0.7973, 0.965], ["O", 0.0277, 0.8227, 0.6451], ["O", 0.3027, 0.8269, 0.6507], ["Hf", 0.1907, 0.7329, 0.8244], ["O", 0.1395, 0.0597, 0.8088], ["N", 0.6878, 0.3067, 0.9082], ["O", 0.0209, 0.0695, 0.7152], ["N", 0.0049, 0.5243, 0.9618], ["O", 0.9965, 0.4835, 0.6114], ["Hf", 0.8038, 0.3522, 0.8723], ["Hf", 0.6334, 0.5335, 0.8482], ["O", 0.6592, 0.7556, 0.843], ["Hf", 0.4628, 0.5847, 0.6434], ["O", 0.5692, 0.3276, 0.8671], ["O", 0.45, 0.5271, 0.9631], ["O", 0.2384, 0.2071, 0.858], ["Hf", 0.1669, 0.5419, 0.8917], ["P", 0.0801, 0.5386, 0.738], ["O", 0.1294, 0.0317, 0.7597], ["O", 0.9749, 0.5974, 0.6764], ["O", 0.3648, 0.5928, 0.768], ["P", 0.8406, 0.8419, 0.9517], ["O", 0.5385, 0.7956, 0.6473], ["P", 0.5881, 0.4161, 0.6256], ["N", 0.0257, 0.3353, 0.6514], ["Hf", 0.3543, 0.1953, 0.6761], ["Hf", 0.1335, 0.9887, 0.8453], ["O", 0.4514, 0.3259, 0.6412], ["P", 0.6517, 0.4887, 0.6789], ["P", 0.0055, 0.3326, 0.6197], ["O", 0.6595, 0.8827, 0.6035], ["O", 0.7212, 0.8571, 0.9639], ["O", 0.1169, 0.3195, 0.6974], ["N", 0.3182, 0.8087, 0.7855], ["O", 0.6783, 0.6276, 0.8823], ["O", 0.1301, 0.1558, 0.9228], ["O", 0.6443, 0.1342, 0.8574], ["N", 0.8743, 0.2067, 0.6078], ["O", 0.4747, 0.0998, 0.6563], ["N", 0.2243, 0.4133, 0.8706], ["P", 0.1152, 0.9065, 0.6212], ["O", 0.4223, 0.4381, 0.8382], ["O", 0.1532, 0.3778, 0.6057], ["P", 0.1377, 0.0527, 0.9431], ["O", 0.2999, 0.2666, 0.7807], ["O", 0.4703, 0.0018, 0.9598], ["O", 0.8351, 0.708, 0.9622], ["O", 0.2757, 0.9195, 0.7419], ["N", 0.7398, 0.0048, 0.8257], ["O", 0.1333, 0.29, 0.7452], ["P", 0.9325, 0.624, 0.7043], ["P", 0.2281, 0.1073, 0.7825], ["N", 0.5483, 0.5253, 0.6108], ["N", 0.287, 0.6317, 0.9643], ["O", 0.2737, 0.0193, 0.6266], ["O", 0.5789, 0.5764, 0.674], ["O", 0.4588, 0.3376, 0.9104], ["N", 0.2787, 0.9312, 0.8454], ["O", 0.9684, 0.9221, 0.8689], ["O", 0.7684, 0.5722, 0.7005], ["O", 0.9635, 0.4221, 0.9003], ["O", 0.5258, 0.025, 0.7611], ["Hf", 0.8264, 0.3539, 0.9419], ["O", 0.8474, 0.6423, 0.6053], ["P", 0.305, 0.4997, 0.9532], ["P", 0.1525, 0.6474, 0.9539], ["P", 0.7623, 0.0902, 0.8523], ["O", 0.8892, 0.2384, 0.8543], ["O", 0.9912, 0.5754, 0.8095], ["O", 0.4033, 0.862, 0.9009], ["O", 0.9938, 0.7763, 0.7117], ["Hf", 0.1523, 0.9767, 0.7196], ["N", 0.2789, 0.2148, 0.7133], ["Hf", 0.3372, 0.9297, 0.9308], ["N", 0.9944, 0.9774, 0.9612], ["O", 0.4898, 0.8432, 0.8445], ["O", 0.0714, 0.4675, 0.7648], ["O", 0.2865, 0.4795, 0.6622]]}, "structure_after_r2scan": {"lattice_angstrom": [[9.567, 5.524, 0.0], [-9.567, 5.524, 0.0], [0.0, 0.0, 49.182]], "sites_fractional": [["Ga", 0.9979, 0.4936, 0.5719], ["Ga", 0.1635, 0.8254, 0.5676], ["Ga", 0.0032, 0.9954, 0.5705], ["Ga", 0.1654, 0.3375, 0.5699], ["Ga", 0.3397, 0.6647, 0.5702], ["Ga", 0.3347, 0.1681, 0.5651], ["Ga", 0.5085, 0.5055, 0.5735], ["Ga", 0.6696, 0.8369, 0.5681], ["Ga", 0.5011, 0.9974, 0.5739], ["Ga", 0.6666, 0.3308, 0.5703], ["Ga", 0.8343, 0.6632, 0.5703], ["Ga", 0.839, 0.1683, 0.5726], ["N", 0.1687, 0.6597, 0.5582], ["N", 0.3345, 0.9989, 0.5587], ["N", 0.167, 0.1682, 0.5581], ["N", 0.34, 0.499, 0.5581], ["N", 0.4992, 0.8353, 0.5565], ["N", 0.501, 0.3357, 0.5573], ["N", 0.6701, 0.6689, 0.5574], ["N", 0.8406, 0.0017, 0.5577], ["N", 0.6649, 0.1622, 0.559], ["N", 0.8337, 0.4945, 0.5573], ["N", 0.9995, 0.83, 0.5559], ["N", 0.0015, 0.3355, 0.5558], ["Ga", 0.1665, 0.6636, 0.518], ["Ga", 0.3348, 0.999, 0.5176], ["Ga", 0.165, 0.1672, 0.5174], ["Ga", 0.3349, 0.5, 0.5183], ["Ga", 0.4995, 0.834, 0.5175], ["Ga", 0.5018, 0.336, 0.5174], ["Ga", 0.6671, 0.6667, 0.5179], ["Ga", 0.8347, 0.0012, 0.518], ["Ga", 0.6666, 0.1655, 0.5189], ["Ga", 0.8341, 0.4992, 0.5179], ["Ga", 0.9986, 0.8326, 0.5171], ["Ga", 0.9995, 0.3339, 0.5175], ["N", 0.0, 0.5, 0.5047], ["N", 0.1667, 0.8333, 0.5047], ["N", 0.0, 0.0, 0.5047], ["N", 0.1667, 0.3333, 0.5047], ["N", 0.3333, 0.6667, 0.5047], ["N", 0.3333, 0.1667, 0.5047], ["N", 0.5, 0.5, 0.5047], ["N", 0.6667, 0.8333, 0.5047], ["N", 0.5, 0.0, 0.5047], ["N", 0.6667, 0.3333, 0.5047], ["N", 0.8333, 0.6667, 0.5047], ["N", 0.8333, 0.1667, 0.5047], ["Ga", 0.0, 0.5, 0.4649], ["Ga", 0.1667, 0.8333, 0.4649], ["Ga", 0.0, 0.0, 0.4649], ["Ga", 0.1667, 0.3333, 0.4649], ["Ga", 0.3333, 0.6667, 0.4649], ["Ga", 0.3333, 0.1667, 0.4649], ["Ga", 0.5, 0.5, 0.4649], ["Ga", 0.6667, 0.8333, 0.4649], ["Ga", 0.5, 0.0, 0.4649], ["Ga", 0.6667, 0.3333, 0.4649], ["Ga", 0.8333, 0.6667, 0.4649], ["Ga", 0.8333, 0.1667, 0.4649], ["N", 0.1667, 0.6667, 0.4519], ["N", 0.3333, 1.0, 0.4519], ["N", 0.1667, 0.1667, 0.4519], ["N", 0.3333, 0.5, 0.4519], ["N", 0.5, 0.8333, 0.4519], ["N", 0.5, 0.3333, 0.4519], ["N", 0.6667, 0.6667, 0.4519], ["N", 0.8333, 1.0, 0.4519], ["N", 0.6667, 0.1667, 0.4519], ["N", 0.8333, 0.5, 0.4519], ["N", 0.0, 0.8333, 0.4519], ["N", 1.0, 0.3333, 0.4519], ["Ga", 0.1667, 0.6667, 0.4121], ["Ga", 0.3333, 1.0, 0.4121], ["Ga", 0.1667, 0.1667, 0.4121], ["Ga", 0.3333, 0.5, 0.4121], ["Ga", 0.5, 0.8333, 0.4121], ["Ga", 0.5, 0.3333, 0.4121], ["Ga", 0.6667, 0.6667, 0.4121], ["Ga", 0.8333, 1.0, 0.4121], ["Ga", 0.6667, 0.1667, 0.4121], ["Ga", 0.8333, 0.5, 0.4121], ["Ga", 0.0, 0.8333, 0.4121], ["Ga", 1.0, 0.3333, 0.4121], ["N", 0.0, 0.5, 0.3991], ["N", 0.1667, 0.8333, 0.3991], ["N", 0.0, 0.0, 0.3991], ["N", 0.1667, 0.3333, 0.3991], ["N", 0.3333, 0.6667, 0.3991], ["N", 0.3333, 0.1667, 0.3991], ["N", 0.5, 0.5, 0.3991], ["N", 0.6667, 0.8333, 0.3991], ["N", 0.5, 0.0, 0.3991], ["N", 0.6667, 0.3333, 0.3991], ["N", 0.8333, 0.6667, 0.3991], ["N", 0.8333, 0.1667, 0.3991], ["Ga", 0.0, 0.5, 0.3593], ["Ga", 0.1667, 0.8333, 0.3593], ["Ga", 0.0, 0.0, 0.3593], ["Ga", 0.1667, 0.3333, 0.3593], ["Ga", 0.3333, 0.6667, 0.3593], ["Ga", 0.3333, 0.1667, 0.3593], ["Ga", 0.5, 0.5, 0.3593], ["Ga", 0.6667, 0.8333, 0.3593], ["Ga", 0.5, 0.0, 0.3593], ["Ga", 0.6667, 0.3333, 0.3593], ["Ga", 0.8333, 0.6667, 0.3593], ["Ga", 0.8333, 0.1667, 0.3593], ["N", 0.1667, 0.6667, 0.3462], ["N", 0.3333, 1.0, 0.3462], ["N", 0.1667, 0.1667, 0.3462], ["N", 0.3333, 0.5, 0.3462], ["N", 0.5, 0.8333, 0.3462], ["N", 0.5, 0.3333, 0.3462], ["N", 0.6667, 0.6667, 0.3462], ["N", 0.8333, 1.0, 0.3462], ["N", 0.6667, 0.1667, 0.3462], ["N", 0.8333, 0.5, 0.3462], ["N", 0.0, 0.8333, 0.3462], ["N", 1.0, 0.3333, 0.3462], ["H", 0.3333, 1.0, 0.3255], ["H", 0.1667, 0.1667, 0.3255], ["H", 0.3333, 0.5, 0.3255], ["H", 0.5, 0.8333, 0.3255], ["H", 0.6667, 0.6667, 0.3255], ["H", 0.6667, 0.1667, 0.3255], ["H", 0.8333, 0.5, 0.3255], ["H", 0.0, 0.8333, 0.3255], ["H", 1.0, 0.3333, 0.3255], ["Ga", 0.9972, 0.5005, 0.0004], ["Ga", 0.1672, 0.8304, 0.0021], ["Ga", 0.0006, 0.0018, 0.0002], ["Ga", 0.165, 0.3367, 0.0027], ["Ga", 0.3311, 0.6661, 0.002], ["Ga", 0.3249, 0.1638, 0.9996], ["Ga", 0.4939, 0.5026, 0.9998], ["Ga", 0.6706, 0.8363, 0.0002], ["Ga", 0.4984, 0.0028, 0.9967], ["Ga", 0.6662, 0.3354, 0.9992], ["Ga", 0.8323, 0.667, 0.9999], ["Ga", 0.8318, 0.1702, 0.9979], ["N", 0.1647, 0.6653, 0.015], ["N", 0.3324, 0.0013, 0.0124], ["N", 0.1633, 0.1675, 0.0136], ["N", 0.3325, 0.5021, 0.0154], ["N", 0.5018, 0.8367, 0.0113], ["N", 0.4943, 0.3329, 0.0109], ["N", 0.6642, 0.6657, 0.0127], ["N", 0.8354, 0.0053, 0.0128], ["N", 0.6627, 0.1658, 0.0121], ["N", 0.8321, 0.5031, 0.0134], ["N", 0.0008, 0.8338, 0.0131], ["N", 0.9967, 0.3342, 0.0134], ["Ga", 0.1659, 0.6658, 0.0537], ["Ga", 0.3342, 0.0005, 0.0524], ["Ga", 0.1661, 0.1664, 0.0531], ["Ga", 0.3336, 0.5004, 0.0539], ["Ga", 0.5007, 0.8348, 0.052], ["Ga", 0.4994, 0.3334, 0.0518], ["Ga", 0.6663, 0.6663, 0.0525], ["Ga", 0.8341, 0.0019, 0.0524], ["Ga", 0.6661, 0.1661, 0.0518], ["Ga", 0.8334, 0.5007, 0.0527], ["Ga", 1.0, 0.8331, 0.0528], ["Ga", 0.9987, 0.3332, 0.0527], ["N", 0.0, 0.5, 0.0658], ["N", 0.1667, 0.8333, 0.0658], ["N", 0.0, 0.0, 0.0658], ["N", 0.1667, 0.3333, 0.0658], ["N", 0.3333, 0.6667, 0.0658], ["N", 0.3333, 0.1667, 0.0658], ["N", 0.5, 0.5, 0.0658], ["N", 0.6667, 0.8333, 0.0658], ["N", 0.5, 0.0, 0.0658], ["N", 0.6667, 0.3333, 0.0658], ["N", 0.8333, 0.6667, 0.0658], ["N", 0.8333, 0.1667, 0.0658], ["Ga", 0.0, 0.5, 0.1056], ["Ga", 0.1667, 0.8333, 0.1056], ["Ga", 0.0, 0.0, 0.1056], ["Ga", 0.1667, 0.3333, 0.1056], ["Ga", 0.3333, 0.6667, 0.1056], ["Ga", 0.3333, 0.1667, 0.1056], ["Ga", 0.5, 0.5, 0.1056], ["Ga", 0.6667, 0.8333, 0.1056], ["Ga", 0.5, 0.0, 0.1056], ["Ga", 0.6667, 0.3333, 0.1056], ["Ga", 0.8333, 0.6667, 0.1056], ["Ga", 0.8333, 0.1667, 0.1056], ["N", 0.1667, 0.6667, 0.1186], ["N", 0.3333, 1.0, 0.1186], ["N", 0.1667, 0.1667, 0.1186], ["N", 0.3333, 0.5, 0.1186], ["N", 0.5, 0.8333, 0.1186], ["N", 0.5, 0.3333, 0.1186], ["N", 0.6667, 0.6667, 0.1186], ["N", 0.8333, 1.0, 0.1186], ["N", 0.6667, 0.1667, 0.1186], ["N", 0.8333, 0.5, 0.1186], ["N", 0.0, 0.8333, 0.1186], ["N", 1.0, 0.3333, 0.1186], ["Ga", 0.1667, 0.6667, 0.1584], ["Ga", 0.3333, 1.0, 0.1584], ["Ga", 0.1667, 0.1667, 0.1584], ["Ga", 0.3333, 0.5, 0.1584], ["Ga", 0.5, 0.8333, 0.1584], ["Ga", 0.5, 0.3333, 0.1584], ["Ga", 0.6667, 0.6667, 0.1584], ["Ga", 0.8333, 1.0, 0.1584], ["Ga", 0.6667, 0.1667, 0.1584], ["Ga", 0.8333, 0.5, 0.1584], ["Ga", 0.0, 0.8333, 0.1584], ["Ga", 1.0, 0.3333, 0.1584], ["N", 0.0, 0.5, 0.1714], ["N", 0.1667, 0.8333, 0.1714], ["N", 0.0, 0.0, 0.1714], ["N", 0.1667, 0.3333, 0.1714], ["N", 0.3333, 0.6667, 0.1714], ["N", 0.3333, 0.1667, 0.1714], ["N", 0.5, 0.5, 0.1714], ["N", 0.6667, 0.8333, 0.1714], ["N", 0.5, 0.0, 0.1714], ["N", 0.6667, 0.3333, 0.1714], ["N", 0.8333, 0.6667, 0.1714], ["N", 0.8333, 0.1667, 0.1714], ["Ga", 0.0, 0.5, 0.2112], ["Ga", 0.1667, 0.8333, 0.2112], ["Ga", 0.0, 0.0, 0.2112], ["Ga", 0.1667, 0.3333, 0.2112], ["Ga", 0.3333, 0.6667, 0.2112], ["Ga", 0.3333, 0.1667, 0.2112], ["Ga", 0.5, 0.5, 0.2112], ["Ga", 0.6667, 0.8333, 0.2112], ["Ga", 0.5, 0.0, 0.2112], ["Ga", 0.6667, 0.3333, 0.2112], ["Ga", 0.8333, 0.6667, 0.2112], ["Ga", 0.8333, 0.1667, 0.2112], ["N", 0.1667, 0.6667, 0.2242], ["N", 0.3333, 1.0, 0.2242], ["N", 0.1667, 0.1667, 0.2242], ["N", 0.3333, 0.5, 0.2242], ["N", 0.5, 0.8333, 0.2242], ["N", 0.5, 0.3333, 0.2242], ["N", 0.6667, 0.6667, 0.2242], ["N", 0.8333, 1.0, 0.2242], ["N", 0.6667, 0.1667, 0.2242], ["N", 0.8333, 0.5, 0.2242], ["N", 0.0, 0.8333, 0.2242], ["N", 1.0, 0.3333, 0.2242], ["H", 0.3333, 1.0, 0.245], ["H", 0.1667, 0.1667, 0.245], ["H", 0.3333, 0.5, 0.245], ["H", 0.5, 0.8333, 0.245], ["H", 0.6667, 0.6667, 0.245], ["H", 0.6667, 0.1667, 0.245], ["H", 0.8333, 0.5, 0.245], ["H", 0.0, 0.8333, 0.245], ["H", 1.0, 0.3333, 0.245], ["P", 0.6218, 0.8383, 0.8258], ["N", 0.7177, 0.4781, 0.6492], ["N", 0.9469, 0.5226, 0.729], ["P", 0.3835, 0.964, 0.6405], ["P", 0.4015, 0.7002, 0.7886], ["P", 0.1396, 0.2068, 0.7194], ["O", 0.1946, 0.3589, 0.9658], ["O", 0.3991, 0.6798, 0.6071], ["O", 0.2891, 0.5991, 0.8102], ["N", 0.4742, 0.9488, 0.613], ["O", 0.1881, 0.3231, 0.819], ["N", 0.2922, 0.4826, 0.9209], ["O", 0.1789, 0.6811, 0.9227], ["O", 0.1857, 0.6406, 0.8594], ["O", 0.1731, 0.9544, 0.9255], ["O", 0.8383, 0.2026, 0.9614], ["O", 0.7809, 0.6098, 0.8127], ["P", 0.9101, 0.6107, 0.8247], ["O", 0.1284, 0.791, 0.6042], ["N", 0.559, 0.7701, 0.7976], ["Hf", 0.2264, 0.3977, 0.7789], ["P", 0.273, 0.3448, 0.8448], ["O", 0.0551, 0.9805, 0.6063], ["P", 0.3859, 0.9441, 0.7644], ["O", 0.2686, 0.1281, 0.9626], ["O", 0.2408, 0.9886, 0.6847], ["Hf", 0.2825, 0.3154, 0.9014], ["Hf", 0.4562, 0.9553, 0.8668], ["O", 0.2115, 0.589, 0.721], ["N", 0.841, 0.5116, 0.8507], ["P", 0.1473, 0.3203, 0.6667], ["O", 0.0282, 0.7685, 0.8308], ["O", 0.444, 0.1012, 0.8974], ["Hf", 0.7935, 0.8255, 0.8806], ["O", 0.6211, 0.3224, 0.6068], ["Hf", 0.9355, 0.6002, 0.636], ["O", 0.7623, 0.9933, 0.8782], ["O", 0.8336, 0.8378, 0.921], ["O", 0.1864, 0.2096, 0.6592], ["O", 0.6994, 0.3653, 0.9635], ["O", 0.3572, 0.0543, 0.7835], ["P", 0.5162, 0.8279, 0.6189], ["P", 0.5492, 0.2648, 0.8964], ["O", 0.5534, 0.3385, 0.6908], ["O", 0.1942, 0.7946, 0.9648], ["O", 0.0249, 0.8158, 0.6453], ["O", 0.3007, 0.821, 0.6509], ["Hf", 0.2029, 0.7265, 0.8232], ["O", 0.1645, 0.0591, 0.8091], ["N", 0.6964, 0.2989, 0.9078], ["O", 0.0203, 0.0559, 0.7168], ["N", 0.0082, 0.5227, 0.9616], ["O", 0.9943, 0.4755, 0.6117], ["Hf", 0.8125, 0.343, 0.8714], ["Hf", 0.6459, 0.5263, 0.847], ["O", 0.6719, 0.7482, 0.8427], ["Hf", 0.462, 0.5742, 0.645], ["O", 0.5805, 0.3183, 0.8663], ["O", 0.4547, 0.5264, 0.9634], ["O", 0.2463, 0.2007, 0.8589], ["Hf", 0.1747, 0.5369, 0.891], ["P", 0.0849, 0.5268, 0.7375], ["O", 0.1416, 0.026, 0.7601], ["O", 0.9752, 0.5879, 0.6764], ["O", 0.3777, 0.5862, 0.7668], ["P", 0.8444, 0.8393, 0.9515], ["O", 0.5306, 0.7839, 0.6476], ["P", 0.5869, 0.4107, 0.6261], ["N", 0.0259, 0.3283, 0.6518], ["Hf", 0.3509, 0.1855, 0.6764], ["Hf", 0.1462, 0.9803, 0.8452], ["O", 0.4499, 0.3261, 0.642], ["P", 0.6523, 0.4798, 0.6795], ["P", 0.0053, 0.3251, 0.6202], ["O", 0.6543, 0.8705, 0.6042], ["O", 0.7266, 0.8567, 0.9639], ["O", 0.11, 0.3022, 0.6979], ["N", 0.3322, 0.803, 0.7848], ["O", 0.6938, 0.6169, 0.8815], ["O", 0.1364, 0.1553, 0.9228], ["O", 0.6552, 0.1232, 0.8578], ["N", 0.8747, 0.1971, 0.6084], ["O", 0.4758, 0.0951, 0.6559], ["N", 0.2333, 0.4089, 0.8703], ["P", 0.1131, 0.9006, 0.6217], ["O", 0.4322, 0.4296, 0.8387], ["O", 0.1533, 0.3719, 0.6061], ["P", 0.1435, 0.052, 0.9429], ["O", 0.3161, 0.264, 0.78], ["O", 0.4738, 0.998, 0.9597], ["O", 0.8376, 0.7055, 0.9626], ["O", 0.2777, 0.9057, 0.7414], ["N", 0.7509, 0.9965, 0.8254], ["O", 0.1366, 0.2786, 0.746], ["P", 0.9343, 0.6121, 0.7048], ["P", 0.2462, 0.1048, 0.782], ["N", 0.5498, 0.5221, 0.6113], ["N", 0.2903, 0.629, 0.9638], ["O", 0.2715, 0.0139, 0.6271], ["O", 0.5832, 0.5713, 0.6747], ["O", 0.4661, 0.3281, 0.9096], ["N", 0.2913, 0.9236, 0.8453], ["O", 0.9825, 0.9124, 0.8698], ["O", 0.7698, 0.5587, 0.7011], ["O", 0.9712, 0.4166, 0.8996], ["O", 0.5336, 0.0128, 0.7575], ["Hf", 0.8324, 0.3491, 0.9412], ["O", 0.8476, 0.6347, 0.6056], ["P", 0.3101, 0.4972, 0.9528], ["P", 0.1562, 0.6454, 0.9532], ["P", 0.7741, 0.0811, 0.8523], ["O", 0.9005, 0.2297, 0.8542], ["O", 0.0049, 0.5742, 0.8079], ["O", 0.4133, 0.8536, 0.9014], ["O", 0.9953, 0.764, 0.7123], ["Hf", 0.1536, 0.9643, 0.7201], ["N", 0.2796, 0.2063, 0.7134], ["Hf", 0.3449, 0.9261, 0.9299], ["N", 0.999, 0.9746, 0.9609], ["O", 0.5016, 0.8337, 0.8444], ["O", 0.0819, 0.4618, 0.7648], ["O", 0.2858, 0.4651, 0.6636]]}, "definitions": "The barrier for holes is the channel's valence edge less the insulator's, and that for electrons is the insulator's conduction edge less the channel's. By our own rule, the glass's valence edge passes over one filled level for every 20 anions, which in oxides usually puts it 0.2 to 0.7 eV under the highest, and with nitrogen can put it further. Its conduction edge passes over up to as many empty levels that are spread over fewer than ten atoms.", "run_times": ["r²SCAN and HSE06 on the channel's crystal (4 atoms): 11 s on 16 vCPUs (Intel Xeon).", "melt, quench and vibrations of the glass with PET-MAD, 6 runs (108 atoms): 2,049 to 2,199 s each on 4 vCPUs (AMD EPYC).", "r²SCAN relaxation of the glass in the DFT code, 5 runs (108 atoms): 284 to 940 s each on 16 vCPUs (Intel Xeon).", "levels of the glass in the DFT code, once with HSE06 and twice with dielectric-dependent PBE0, 5 runs (108 atoms): 391 to 708 s each on 16 vCPUs (AMD EPYC, Intel Xeon).", "r²SCAN relaxation of the glass in the DFT code, with no result: 1,705 s on 16 vCPUs (Intel Xeon).", "melt and quench of the insulator on the channel with PET-MAD, 10 runs (290 atoms): 586 to 1,503 s each on 16 vCPUs (AMD EPYC, Intel Xeon).", "r²SCAN relaxation of the stack in the DFT code, 10 runs (380 atoms): 399 to 1,346 s each on 16 vCPUs (AMD EPYC, Intel Xeon)."]}